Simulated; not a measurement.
{"formula": "Cs2CeSnS4", "space_group": "P2/m", "property": "electric field gradients and quadrupole couplings", "method": {"name": "r²SCAN+rVV10", "program": "dft", "known_error": "In our tests on 74 crystals, 83 quadrupole couplings of various elements lay typically 10% from the measured ones, and within 25% four times in five, though small ones can be far off."}, "notes": ["The gradients are for atoms at rest. Vzz is the tensor's principal value of largest size. A coupling is the size of eQVzz/h, for the isotope's tabulated quadrupole moment Q (Stone, IAEA, INDC(NDS)-0833, 2021). A site's number counts its element's sites in the structure's order.", "Spin–orbit coupling is left out, which can move the gradients at and beside Ce and Sn. In our tests it moved some heavy elements' by next to nothing, and Bi's in Bi₂Se₃ by over half.", "The remaining notes are on the crystal's structure and ground state.", "r²SCAN leaves the 4f electron of trivalent Ce at the Fermi level, which can make an insulator a metal. A partly filled 4f shell has several states in r²SCAN, and a calculation can end in one that is up to 0.1 eV per atom above the lowest.", "The ground state's two gaps alone don't show whether spin–orbit coupling has inverted the bands.", "With spin–orbit coupling a gap in r²SCAN+rVV10 is usually too narrow, unless the bands are inverted, so it needn't be nearer the real one than the gap without."], "caution": "The crystal's structure or ground state is in some doubt; see the notes after the results.", "values": {"sites": {"Cs1": {"Vzz_1e21_V_per_m2": -16.7, "asymmetry": 0.13, "isotope": "133Cs", "quadrupole_coupling_size_MHz": 1.39, "highest_NQR_line_MHz": 0.297}, "Cs2": {"Vzz_1e21_V_per_m2": -14.1, "asymmetry": 0.17, "isotope": "133Cs", "quadrupole_coupling_size_MHz": 1.17, "highest_NQR_line_MHz": 0.25}, "Ce": {"Vzz_1e21_V_per_m2": null}, "Sn": {"Vzz_1e21_V_per_m2": 1.3, "asymmetry": 0.7}, "S1": {"Vzz_1e21_V_per_m2": 3.53, "asymmetry": 0.05, "Vzz_axis": "towards a neighbouring Sn", "isotope": "33S", "quadrupole_coupling_size_MHz": 5.92, "highest_NQR_line_MHz": 2.96}, "S2": {"Vzz_1e21_V_per_m2": -4.31, "asymmetry": 0.07, "Vzz_axis": "at 19° to its shortest bond (to Ce)", "isotope": "33S", "quadrupole_coupling_size_MHz": 7.23, "highest_NQR_line_MHz": 3.62}}}, "structure": {"cell": {"a": 7.314, "b": 4.178, "c": 8.239, "beta": 106.52}, "sites": [["Cs", "1a", 0, 0, 0], ["Cs", "1e", 0.5, 0.5, 0], ["Ce", "1f", 0, 0.5, 0.5], ["Sn", "1g", 0.5, 0, 0.5], ["S", "2m", 0.2178, 0, 0.6826], ["S", "2n", 0.2544, 0.5, 0.3166]], "relaxed_in": "r²SCAN+rVV10", "starting_structure": "a calculated one from the Alexandria database"}, "ground_state": {"method": "r²SCAN+rVV10", "program": "dft", "energy_above_hull_meV_per_atom": 83, "magnetic_order": "none"}, "notes_on_the_results": {"notes": ["In 10²¹ V/m², Vzz comes out as +11.7 (asymmetry 0.76) at Ce. That isn't given as a value, since the f shell may be partly filled, and this calculation can't be relied on for which of its orbitals are filled.", "By Löwdin's projections, S1's p orbital along the axis of Vzz holds 1.51 electrons, and the two across it 1.57 each on average; S2's p orbital along the axis of Vzz holds 1.59 electrons, and the two across it 1.52 each on average. These counts move charge from anions to cations, so they compare only between sites with like neighbours, and to about 0.03 electron. In our tests an imbalance of under 0.2 electron followed the gradient poorly.", "The remaining notes are on the crystal's structure and ground state.", "In r²SCAN+rVV10, a gap as narrow as this crystal's is often half the real one, or less.", "Its Ce comes out tetravalent, with no moment, which is doubtful in a compound without N, O, F or Cl: in our tests Ce was trivalent in all 30 such compounds that had a gap and a measured structure, though most of their formulas ask for that. So the real crystal, if it exists, may have moments on Ce, and then a narrower gap or none, whatever the method's usual error."]}, "run_times": {"this_property": ["r²SCAN+rVV10 single point with electric field gradients (8 atoms, 168 k-points): 73 s on 4 vCPUs (Intel Xeon).", "r²SCAN+rVV10 single point (8 atoms, 168 k-points): 66 s on 4 vCPUs (Intel Xeon).", "Together these used 9.3 vCPU-minutes."]}}